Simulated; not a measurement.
{"formula": "SrAs", "space_group": "P-62m", "property": "point defect", "of": {"defect": "Sn on As's site", "site": ["As", "4h", "1/3", "2/3", 0.2076]}, "method": {"name": "HSE06 supercell at one k-point, with the atoms held where r²SCAN+rVV10 left them after a search in PBEsol, and corrected for its size", "program": "VASP 6.6.1, with our DFT code for the band gap and the permittivities, and pydefect 0.10.1 for the correction", "known_error": "Only two deep acceptors' levels were checked, which were 0.06 and 0.13 eV deeper than measured."}, "notes": ["Charges from +3 to −1 were calculated, in a supercell of 48 atoms whose images lie 10.3 Å apart. There, at one mean-value k-point, away from Γ, VASP relaxed 15 defect structures with PBEsol, and then, with r²SCAN+rVV10, the best at each charge that the defect held. A relaxation stops, often at its first step in the second functional, once it is predicted to gain under 4 meV more in the first or 8 meV in the second, and that gain is counted. One that runs out of steps may have up to 50 meV left. The size correction (after Kumagai and Oba) uses a static permittivity of 9.4 to 15.6 by axis. Of two sites it is on the one that is lowest at a charge of −1, by 0.05 eV in PBEsol. Its other charges were started only there, and on another site its levels may differ.", "Each charge's spin was chosen at a k-point that splits degenerate levels, and in PBEsol unless another came close there, so a higher one may be the true one. Only the nearest neighbours are listed, so longer bonds may be left out."], "caution": "Some of these results are doubtful; see the notes after them.", "structure": {"cell": {"a": 8.268, "c": 6.188}, "sites": [["Sr", "3f", 0.3116, 0, 0], ["Sr", "3g", 0.646, 0, 0.5], ["As", "2e", 0, 0, 0.298], ["As", "4h", "1/3", "2/3", 0.2076]], "relaxed_in": "r²SCAN+rVV10", "starting_structure": "a calculated one from the Materials Project"}, "values": {"host_band_gap_eV": 0.65, "stable_charges": null, "transition_levels": [{"charges": "+1/-1", "above_valence_band_eV": null, "below_conduction_band_eV": null}]}, "ground_state": {"method": "r²SCAN+rVV10", "program": "our DFT code", "energy_above_hull_meV_per_atom": 0, "magnetic_order": "none"}, "notes_on_the_results": {"notes": ["VASP then ran HSE06 on three of the defect's structures and on the perfect cell, with the atoms held. Those are the states that were stable in r²SCAN or might become so, and the hybrid hasn't tested any other charge. The valence-band top is the perfect cell's highest level, moved by r²SCAN's step from its k-point to the true top, and the gap of 0.7 eV is HSE06's by our DFT code.", "As the Fermi level rises through the gap, the defect's charge seems to go from +1 to −1. (+1/−1) isn't settled: at a charge of 0, a further electron may well be held like the one before it, but this method can't show by how much. Whatever that state's energy, the charges +1 and −1 cross 0.48 eV above the valence-band top and 0.18 eV below the conduction-band bottom, so the donor level is at least that deep. The charge of −1 may not be stable at all, since the state at a charge of 0 may lie lower.", "Counting from the valence-band top, the study from r²SCAN+rVV10's energies, in the same gap, has (+1/−1) unsettled at 0.47 eV.", "At a charge of −1, it has 1 As at 2.70 Å and 6 Sr at 3.18 to 3.25 Å, where As had 1 As at 2.57 Å and 6 Sr at 3.13 to 3.23 Å. At a charge of +1, with two unpaired electrons and 49% of the atoms' spin on one Sn, it has 1 As at 2.60 Å and 3 Sr at 3.27 to 3.30 Å, where As had 1 As at 2.57 Å and 3 Sr at 3.13 Å.", "Not every starting structure settled in the search for a distortion that traps a hole at a charge of −1, so a lower state at a charge of 0 may have been missed.", "The remaining notes are on the crystal's structure and ground state.", "In r²SCAN+rVV10, a gap as narrow as this crystal's is often half the real one, or less."]}, "run_times": {"this_property": ["Our DFT code, r²SCAN single point, 2 runs (12 atoms): 14 s (36 k-points) and 22 s (150 k-points) on 4 vCPUs (AMD EPYC).", "Our DFT code, r²SCAN single point with band energies (12 atoms, 80 k-points, bands at 64 k-points): 15 s on 16 vCPUs (AMD EPYC).", "Our DFT code, r²SCAN single point with band energies, 3 runs (12 atoms, 80 k-points): from 16 s (bands at 6 k-points) to 21 s (bands at 12 k-points) on 4 vCPUs (AMD EPYC), summing to 54 s.", "Our DFT code, HSE06 single point with band energies (12 atoms, 80 k-points, bands at 1 k-point): 72 s on 16 vCPUs (AMD EPYC).", "Our DFT code, r²SCAN DFPT Γ-point phonons, permittivity and Born charges with their ground state (12 atoms, 80 k-points, 252-point k-mesh for the density and further k-points of its own for the field's response): 2.8 min on 16 vCPUs (AMD EPYC).", "pydefect, finite-size charge corrections, 20 runs: 2 to 3 s each on 4 vCPUs, summing to 43 s.", "Its runs, timed or not, include those on the perfect crystal, and the semilocal search for the defect's structures."]}}